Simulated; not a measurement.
{"formula": "W2Rh9Zn", "space_group": "P4/mmm", "property": "Bader charges", "method": {"name": "r²SCAN, with Bader's analysis of the density", "program": "our DFT code", "known_error": "In our tests on over 100 crystals, our DFT code's and VASP's mean charges of an element differed by 0.01 e in the median, and by about 0.3 e at most, in perchlorates, where our DFT code's match a calculation with all the electrons."}, "notes": ["Sites are numbered by element in the order of the structure's list, and are given only where an element's atoms differ by 0.05 e or more.", "A Bader charge is not an oxidation state: in a salt it's usually smaller, and in an alloy it also counts how the atoms share the space.", "Our own script averages the atoms' charges, and gives any maximum of the density on a bond between two like atoms of a non-metal or metalloid to those atoms.", "Electrons between the atoms, as in an electride, count as an atom's unless the density has a maximum there.", "The values leave out spin–orbit coupling."], "structure": {"cell": {"a": 3.829, "c": 11.441}, "sites": [["W", "2g", 0, 0, 0.3258], ["Rh", "1c", 0.5, 0.5, 0], ["Rh", "2e", 0, 0.5, 0.5], ["Rh", "2h", 0.5, 0.5, 0.3358], ["Rh", "4i", 0, 0.5, 0.1704], ["Zn", "1a", 0, 0, 0]], "relaxed_in": "r²SCAN", "starting_structure": "a calculated one from the Alexandria database"}, "values": {"mean_charges_e": {"W": 1.16, "Rh": -0.31, "Zn": 0.48}, "charges_of_unlike_sites_e": {"Rh1": -0.23, "Rh2": -0.35, "Rh3": -0.34, "Rh4": -0.29}, "mean_basin_volumes_Å3": {"W": 12.8, "Rh": 14.6, "Zn": 10.8}}, "ground_state": {"method": "r²SCAN", "program": "our DFT code", "energy_above_hull_meV_per_atom": 5, "magnetic_order": "none"}, "run_times": {"this_property": ["Our DFT code, r²SCAN single point with Bader charges (12 atoms, 486 k-points): 41 s on 4 vCPUs (AMD EPYC)."]}}